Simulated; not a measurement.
{"material": "NbZn₃ on AlN(000-1)", "family": "contacts to nitride semiconductors", "design": {"semiconductor": "AlN", "face": "(000-1)", "contact": "NbZn3"}, "name": "NbZn₃ on AlN(000-1)", "semiconductor": "AlN", "semiconductor_face": "(000-1)", "contact": "NbZn3", "contact_structure": "relaxed from COD 2310977", "contact_space_group": "Pm-3m", "spin": "none, so any magnetic order is left out", "terminating_element": null, "segregated_element": null, "method": "Periodic cells of alternating semiconductor and contact, each with two interfaces and its own orientation of the contact, which takes the strain. The learned potential PET-MAD chose each cell's endings and arrangement. Our DFT code then relaxed all but the semiconductor's middle in r²SCAN (PAW, 480 eV). A barrier joins r²SCAN's Fermi level to the bulk's HSE06 band edges through the electrostatic potential in that middle, with spin–orbit coupling in the valence edge. It is the named face's, and the interface energy is the mean of that face's and the opposite one's. The interface energy is against the bulk semiconductor and the strained contact, whose strain energy is the learned potential's, at the chemical potentials given, which are in the middle of any range that is left free, and against the pure element for any added atoms. That with no reservoir has each cell at the potentials that favour it least, of those that the two crystals allow. A relaxation has settled once its forces are under 0.12 eV/Å and the next step promises under 0.03 eV, or once they are under 0.35 eV/Å and two steps have gained under 0.03 eV.", "check_against_measurements": {"summary": "This method failed its comparison with measurements on such contacts. Against published electron barriers of 13 contacts on GaN and AlN, it was 1.16 eV off (root mean square), though studies of n-type and p-type layers differ by more than that among themselves. Within one study, the difference between two contacts was 1.00 eV off, which is worse than the 0.42 eV of predicting none. AlGaN₂, BN, most compounds and interface energies are unchecked. That comparison came before the search was made to favour stoichiometric faces, and a rerun of most of its cases was still worse than predicting none. The calculated gaps of GaN and AlN are 3.15 and 5.61 eV, against a measured 3.43 (Liu et al., MRS Proceedings) and 6.02 (Physical Review B 82, 075208, 2010). So these values are this method's, and aren't known to be a real contact's.", "properties": {}}, "notes": ["on this polar face the barrier is rough, as the potential's slope in the semiconductor's middle is followed in a straight line to the face", "every interface is clean and at 0 K; the search lets the outer 3 to 4 Å of each crystal mix, which for a reactive metal can take up most or all of the contact, as that may be only 11 Å thick", "the search is short and can miss the lowest arrangement, and the barriers have no image lowering or band bending", "the k-mesh is shifted to leave out the zone's centre, so states at a band's very edge aren't sampled; a negative barrier means that the Fermi level lies in the band, and its size is rough", "VASP supplied the band edges' small steps from the k-mesh to the true extrema, and the spin–orbit shift", "in choosing the cells, any more or less N than a stoichiometric face has was priced at whichever end of the semiconductor's range of chemical potentials favours it least", "the search could add or remove outer atoms, so the element that meets the contact needn't be the one that usually ends this face"], "electron_barrier_eV": 3.48, "hole_barrier_eV": 2.13, "hse06_band_gap_eV": 5.61, "interface_energy_J_per_m2": 1.93, "interface_energy_with_no_reservoir_J_per_m2": 2.02, "values_are": "means over the cells", "cells_without_a_result": 0, "barrier_standard_error_eV": 0.3, "barrier_standard_error_is": "from these cells' scatter", "chemical_potentials_against_the_elements_eV": {"Al": -1.63, "N": -1.63, "Nb": -0.41, "Zn": -0.14}, "cells": [{"contact_face": "(111)", "contact_strains_percent": [-2.5, -2.5], "area_angstrom2": 25.1, "formula": "Al27N27Nb5Zn18", "electron_barrier_eV": 3.18, "hole_barrier_eV": 2.43, "interface_energy_J_per_m2": 1.66, "rough_electron_barrier_at_the_opposite_face_eV": 2.6, "k_mesh": [6, 6, 1], "largest_force_eV_per_angstrom": 0.012, "relaxation_settled": true, "thickest_mixed_layer_angstrom": 0.0, "contact_atoms": 23, "contact_atoms_over_3.6_angstrom_from_the_semiconductors": 16, "structure_from_the_learned_potential": {"lattice_angstrom": [[4.659, 2.69, 0.0], [-4.659, 2.69, 0.0], [-0.006, 1.802, 36.128]], "species": ["Nb", "Zn", "Zn", "Zn", "Zn", "Zn", "Zn", "Nb", "Al", "Al", "Al", "N", "N", "N", "Al", "Al", "Al", "N", "N", "N", "Al", "Al", "Al", "N", "N", "N", "Al", "Al", "Al", "N", "N", "N", "Al", "Al", "Al", "N", "N", "N", "Al", "Al", "Al", "N", "N", "N", "Al", "Al", "Al", "N", "N", "N", "Al", "Al", "Al", "N", "N", "N", "Al", "Al", "Al", "N", "N", "N", "Zn", "Zn", "Zn", "Zn", "Zn", "Zn", "Nb", "Zn", "Zn", "Nb", "Zn", "Zn", "Zn", "Nb", "Zn"], "cartesian_positions_angstrom": [[-3.094, 3.582, -14.956], [-0.766, 4.928, -14.902], [1.572, 3.585, -14.902], [-0.762, 2.234, -14.901], [0.797, 2.238, -12.667], [-1.54, 3.576, -12.663], [0.786, 4.936, -12.661], [3.117, 3.585, -12.594], [1.529, 2.688, -10.256], [-1.542, 2.712, -10.253], [0.015, 5.359, -10.252], [3.106, 3.586, -9.74], [1.553, 0.897, -9.647], [0.0, 3.586, -9.621], [3.106, 3.587, -7.757], [1.553, 0.897, -7.737], [0.0, 3.586, -7.728], [-1.555, 2.68, -7.179], [-0.007, 0.007, -7.179], [1.563, 2.693, -7.178], [-1.553, 2.686, -5.262], [-0.002, 0.003, -5.262], [1.557, 2.691, -5.262], [1.553, 0.896, -4.692], [-1.553, 0.896, -4.685], [-0.0, 3.586, -4.694], [1.553, 0.897, -2.781], [-1.553, 0.897, -2.781], [0.0, 3.586, -2.781], [-1.553, 2.69, -2.193], [0.0, 0.0, -2.193], [1.553, 2.69, -2.193], [-1.553, 2.69, -0.294], [0.0, 0.0, -0.294], [1.553, 2.69, -0.294], [1.553, 0.897, 0.294], [-1.553, 0.897, 0.294], [0.0, 3.586, 0.294], [1.553, 0.897, 2.193], [-1.553, 0.897, 2.193], [0.0, 3.586, 2.193], [-1.553, 2.69, 2.781], [0.0, 0.0, 2.781], [1.553, 2.69, 2.781], [-1.552, 2.69, 4.677], [0.001, 0.0, 4.677], [1.554, 2.69, 4.68], [1.554, 0.895, 5.276], [-1.551, 0.897, 5.276], [-0.002, 3.587, 5.276], [-0.003, 3.588, 7.169], [-1.549, 0.899, 7.169], [-3.105, 3.582, 7.169], [1.554, 2.69, 7.758], [4.659, 2.689, 7.778], [-1.553, 2.69, 7.781], [1.554, 2.69, 9.631], [0.003, -0.001, 9.673], [-1.551, 2.689, 9.677], [-1.55, 0.894, 10.248], [0.0, 3.587, 10.249], [-3.106, 3.585, 10.248], [2.874, 3.443, 12.169], [1.544, 1.171, 12.17], [0.244, 3.457, 12.171], [-0.754, 1.357, 14.352], [-0.79, 4.047, 14.353], [-3.099, 2.668, 14.352], [1.558, 2.691, 14.384], [3.126, 2.69, 16.662], [0.78, 4.042, 16.663], [-1.547, 2.691, 16.649], [0.78, 1.34, 16.665], [0.005, 2.691, 18.925], [-2.318, 4.031, 18.927], [-4.652, 2.692, 18.951], [-2.319, 1.354, 18.928]]}, "structure_relaxed_in_r2scan": {"lattice_angstrom": [[4.659, 2.69, 0.0], [-4.659, 2.69, 0.0], [0.017, 1.795, 36.128]], "species": ["Nb", "Zn", "Zn", "Zn", "Zn", "Zn", "Zn", "Nb", "Al", "Al", "Al", "N", "N", "N", "Al", "Al", "Al", "N", "N", "N", "Al", "Al", "Al", "N", "N", "N", "Al", "Al", "Al", "N", "N", "N", "Al", "Al", "Al", "N", "N", "N", "Al", "Al", "Al", "N", "N", "N", "Al", "Al", "Al", "N", "N", "N", "Al", "Al", "Al", "N", "N", "N", "Al", "Al", "Al", "N", "N", "N", "Zn", "Zn", "Zn", "Zn", "Zn", "Zn", "Nb", "Zn", "Zn", "Nb", "Zn", "Zn", "Zn", "Nb", "Zn"], "cartesian_positions_angstrom": [[-3.104, 3.584, -14.983], [-0.775, 4.932, -14.902], [1.548, 3.582, -14.895], [-0.778, 2.238, -14.903], [0.782, 2.242, -12.668], [-1.545, 3.578, -12.673], [0.773, 4.933, -12.669], [3.107, 3.585, -12.582], [1.518, 2.68, -10.269], [-1.542, 2.725, -10.271], [0.029, 5.354, -10.27], [3.107, 3.586, -9.754], [1.555, 0.897, -9.636], [0.001, 3.587, -9.611], [3.107, 3.586, -7.787], [1.554, 0.896, -7.75], [0.001, 3.586, -7.738], [-1.554, 2.677, -7.172], [-0.008, 0.008, -7.172], [1.566, 2.694, -7.172], [-1.554, 2.684, -5.269], [-0.004, 0.004, -5.269], [1.559, 2.691, -5.269], [1.554, 0.896, -4.686], [-1.552, 0.896, -4.676], [0.0, 3.586, -4.688], [1.553, 0.897, -2.781], [-1.553, 0.897, -2.781], [0.0, 3.586, -2.781], [-1.553, 2.69, -2.193], [0.0, 0.0, -2.193], [1.553, 2.69, -2.193], [-1.553, 2.69, -0.294], [0.0, 0.0, -0.294], [1.553, 2.69, -0.294], [1.553, 0.897, 0.294], [-1.553, 0.897, 0.294], [0.0, 3.586, 0.294], [1.553, 0.897, 2.193], [-1.553, 0.897, 2.193], [0.0, 3.586, 2.193], [-1.553, 2.69, 2.781], [0.0, 0.0, 2.781], [1.553, 2.69, 2.781], [-1.553, 2.69, 4.682], [-0.0, -0.0, 4.683], [1.553, 2.69, 4.685], [1.553, 0.895, 5.269], [-1.552, 0.897, 5.269], [-0.001, 3.586, 5.269], [-0.005, 3.588, 7.172], [-1.549, 0.899, 7.172], [-3.105, 3.582, 7.172], [1.553, 2.69, 7.745], [4.659, 2.69, 7.759], [-1.553, 2.689, 7.766], [1.553, 2.69, 9.635], [0.0, -0.0, 9.67], [-1.553, 2.689, 9.681], [-1.55, 0.894, 10.228], [0.0, 3.589, 10.228], [-3.11, 3.585, 10.23], [2.884, 3.426, 12.161], [1.524, 1.171, 12.163], [0.249, 3.477, 12.161], [-0.753, 1.363, 14.324], [-0.797, 4.052, 14.327], [-3.112, 2.668, 14.334], [1.553, 2.693, 14.367], [3.123, 2.693, 16.642], [0.78, 4.041, 16.646], [-1.546, 2.693, 16.637], [0.781, 1.343, 16.646], [0.01, 2.69, 18.909], [-2.311, 4.029, 18.912], [-4.644, 2.691, 18.938], [-2.313, 1.353, 18.911]]}}, {"contact_face": "(100)", "contact_strains_percent": [1.3, -2.5], "area_angstrom2": 75.2, "formula": "Al81N81Nb19Zn60", "electron_barrier_eV": 3.78, "hole_barrier_eV": 1.82, "interface_energy_J_per_m2": 2.21, "rough_electron_barrier_at_the_opposite_face_eV": 2.03, "k_mesh": [6, 2, 1], "largest_force_eV_per_angstrom": 0.083, "relaxation_settled": true, "thickest_mixed_layer_angstrom": 0.0, "contact_atoms": 79, "contact_atoms_over_3.6_angstrom_from_the_semiconductors": 60, "structure_from_the_learned_potential": {"lattice_angstrom": [[4.659, 2.69, 0.0], [-9.318, 10.759, 0.0], [-4.411, 5.0, 38.556]], "species": ["Zn", "Zn", "Zn", "Zn", "Zn", "Zn", "Zn", "Zn", "Zn", "Zn", "Zn", "Zn", "Zn", "Nb", "Nb", "Nb", "Nb", "Zn", "Zn", "Zn", "Al", "Al", "Al", "Al", "Al", "Al", "Al", "Al", "Al", "N", "N", "N", "N", "N", "N", "N", "N", "N", "Al", "Al", "Al", "Al", "Al", "Al", "Al", "Al", "Al", "N", "N", "N", "N", "N", "N", "N", "N", "N", "Al", "Al", "Al", "Al", "Al", "Al", "Al", "Al", "Al", "N", "N", "N", "N", "N", "N", "N", "N", "N", "Al", "Al", "Al", "Al", "Al", "Al", "Al", "Al", "Al", "N", "N", "N", "N", "N", "N", "N", "N", "N", "Al", "Al", "Al", "Al", "Al", "Al", "Al", "Al", "Al", "N", "N", "N", "N", "N", "N", "N", "N", "N", "Al", "Al", "Al", "Al", "Al", "Al", "Al", "Al", "Al", "N", "N", "N", "N", "N", "N", "N", "N", "N", "Al", "Al", "Al", "Al", "Al", "Al", "Al", "Al", "Al", "N", "N", "N", "N", "N", "N", "N", "N", "N", "Al", "Al", "Al", "Al", "Al", "Al", "Al", "Al", "Al", "N", "N", "N", "N", "N", "N", "N", "N", "N", "Al", "Al", "Al", "Al", "Al", "Al", "Al", "Al", "Al", "N", "N", "N", "N", "N", "N", "N", "N", "N", "Zn", "Zn", "Zn", "Zn", "Zn", "Zn", "Zn", "Zn", "Zn", "Zn", "Zn", "Zn", "Zn", "Zn", "Nb", "Nb", "Nb", "Nb", "Nb", "Zn", "Zn", "Zn", "Zn", "Zn", "Zn", "Zn", "Zn", "Zn", "Zn", "Zn", "Zn", "Zn", "Zn", "Zn", "Nb", "Nb", "Nb", "Nb", "Nb", "Zn", "Zn", "Zn", "Zn", "Zn", "Zn", "Zn", "Zn", "Zn", "Zn", "Zn", "Zn", "Zn", "Zn", "Zn", "Nb", "Nb", "Nb", "Nb", "Nb"], "cartesian_positions_angstrom": [[1.66, 3.305, -14.514], [-2.518, 10.54, -14.516], [-4.842, 9.243, -14.505], [-0.626, 1.939, -14.504], [-1.15, 8.135, -14.488], [0.258, 5.692, -14.483], [-1.966, 4.36, -14.481], [-3.416, 6.874, -14.482], [-6.3, 11.618, -14.385], [-8.615, 10.249, -14.386], [-3.821, 4.964, -12.816], [2.0, 5.34, -12.625], [-5.244, 7.128, -12.629], [3.333, 2.972, -12.488], [-6.632, 9.468, -12.49], [-0.114, 3.652, -12.498], [-3.102, 8.832, -12.498], [-4.555, 11.221, -12.46], [1.234, 1.199, -12.459], [-1.524, 6.296, -12.472], [-0.002, 5.405, -10.299], [-1.582, 2.656, -10.295], [-4.702, 8.061, -10.299], [-1.529, 8.053, -10.295], [1.551, 2.645, -10.277], [-3.146, 10.778, -10.275], [-3.108, 5.378, -10.251], [-6.202, 10.881, -10.196], [-9.205, 10.705, -10.194], [-0.008, 3.582, -9.76], [-3.113, 8.96, -9.761], [-6.239, 9.016, -9.744], [3.138, 3.536, -9.745], [1.548, 6.266, -9.655], [-4.669, 6.277, -9.656], [-1.549, 6.278, -9.643], [1.56, 0.922, -9.541], [-4.634, 11.648, -9.542], [-0.001, 3.59, -7.776], [-3.103, 8.964, -7.776], [-6.221, 8.982, -7.763], [3.116, 3.571, -7.763], [-4.663, 6.275, -7.746], [1.55, 6.273, -7.746], [-1.555, 6.274, -7.733], [1.553, 0.906, -7.667], [-4.652, 11.651, -7.667], [-1.543, 2.68, -7.215], [-4.662, 8.082, -7.215], [-3.083, 10.744, -7.18], [1.552, 2.717, -7.18], [-0.002, 5.369, -7.189], [-1.562, 8.072, -7.19], [-3.11, 5.376, -7.18], [4.65, 2.694, -7.144], [-6.212, 10.748, -7.143], [-6.21, 10.751, -5.24], [-4.658, 8.071, -5.276], [-3.094, 10.75, -5.258], [-3.107, 5.378, -5.265], [-1.555, 8.07, -5.268], [-1.55, 2.689, -5.276], [-0.0, 5.376, -5.268], [-0.006, 0.004, -5.24], [1.552, 2.704, -5.258], [1.554, 0.904, -4.69], [-6.208, 8.959, -4.684], [-4.652, 11.652, -4.69], [-4.661, 6.278, -4.699], [-3.108, 8.96, -4.692], [-3.105, 3.583, -4.699], [-1.552, 6.276, -4.696], [3.102, 3.592, -4.684], [-0.005, 3.587, -4.691], [1.553, 0.897, -2.781], [-6.212, 8.966, -2.781], [-4.659, 11.656, -2.781], [-4.659, 6.276, -2.781], [-3.106, 8.966, -2.781], [-3.106, 3.586, -2.781], [-1.553, 6.276, -2.781], [3.106, 3.586, -2.781], [0.0, 3.586, -2.781], [-6.212, 10.759, -2.193], [-4.659, 8.069, -2.193], [-3.106, 10.759, -2.193], [-3.106, 5.38, -2.193], [-1.553, 8.069, -2.193], [-1.553, 2.69, -2.193], [0.0, 5.38, -2.193], [0.0, 0.0, -2.193], [1.553, 2.69, -2.193], [-6.212, 10.759, -0.294], [-4.659, 8.069, -0.294], [-3.106, 10.759, -0.294], [-3.106, 5.38, -0.294], [-1.553, 8.069, -0.294], [-1.553, 2.69, -0.294], [0.0, 5.38, -0.294], [0.0, 0.0, -0.294], [1.553, 2.69, -0.294], [1.553, 0.897, 0.294], [-6.212, 8.966, 0.294], [-4.659, 11.656, 0.294], [-4.659, 6.276, 0.294], [-3.106, 8.966, 0.294], [-3.106, 3.586, 0.294], [-1.553, 6.276, 0.294], [3.106, 3.586, 0.294], [0.0, 3.586, 0.294], [1.553, 0.897, 2.193], [-6.212, 8.966, 2.193], [-4.659, 11.656, 2.193], [-4.659, 6.276, 2.193], [-3.106, 8.966, 2.193], [-3.106, 3.586, 2.193], [-1.553, 6.276, 2.193], [3.106, 3.586, 2.193], [0.0, 3.586, 2.193], [-6.212, 10.759, 2.781], [-4.659, 8.069, 2.781], [-3.106, 10.759, 2.781], [-3.106, 5.38, 2.781], [-1.553, 8.069, 2.781], [-1.553, 2.69, 2.781], [0.0, 5.38, 2.781], [0.0, 0.0, 2.781], [1.553, 2.69, 2.781], [-6.209, 10.758, 4.68], [-4.657, 8.07, 4.682], [-3.104, 10.757, 4.683], [-3.106, 5.381, 4.683], [-1.552, 8.07, 4.682], [-1.554, 2.69, 4.681], [0.001, 5.382, 4.68], [0.001, -0.002, 4.681], [1.554, 2.69, 4.679], [1.554, 0.895, 5.267], [-6.211, 8.965, 5.276], [-4.657, 11.652, 5.276], [-4.66, 6.278, 5.279], [-3.105, 8.964, 5.279], [-3.108, 3.589, 5.276], [-1.553, 6.276, 5.275], [3.107, 3.586, 5.27], [-0.0, 3.587, 5.266], [-0.001, 3.588, 7.16], [-7.764, 11.654, 7.161], [3.107, 3.586, 7.168], [-6.212, 8.967, 7.175], [-1.552, 6.276, 7.174], [-4.656, 11.65, 7.177], [-3.101, 8.961, 7.18], [-3.109, 3.591, 7.177], [-4.661, 6.283, 7.18], [1.549, 2.687, 7.75], [-1.551, 2.693, 7.756], [-9.314, 10.758, 7.757], [-3.1, 10.752, 7.772], [-0.002, 5.375, 7.768], [-6.216, 10.76, 7.768], [-3.108, 5.388, 7.772], [-4.66, 8.078, 7.78], [-1.546, 8.064, 7.779], [1.542, 2.682, 9.639], [-1.546, 2.696, 9.647], [-9.307, 10.758, 9.649], [-3.09, 10.742, 9.668], [-3.112, 5.4, 9.667], [-6.223, 10.762, 9.666], [-0.002, 5.367, 9.665], [-4.661, 8.091, 9.681], [-1.535, 8.055, 9.68], [3.11, 3.587, 10.185], [1.542, 6.28, 10.203], [-4.66, 11.641, 10.207], [-4.659, 6.302, 10.256], [-3.082, 8.952, 10.258], [1.548, 0.904, 10.251], [0.005, 3.578, 10.251], [-6.225, 8.979, 10.267], [-1.548, 6.257, 10.267], [2.844, 3.434, 12.075], [-2.906, 3.757, 12.103], [-4.416, 11.726, 12.111], [-4.877, 6.468, 12.2], [-3.046, 8.688, 12.205], [-6.304, 9.16, 12.244], [-1.442, 6.11, 12.246], [1.491, 0.95, 12.247], [0.016, 3.519, 12.247], [-0.499, 1.518, 14.218], [0.6, 5.399, 14.226], [-5.907, 11.288, 14.233], [-3.24, 6.375, 14.279], [-2.315, 10.168, 14.284], [1.819, 2.856, 14.344], [-4.627, 8.776, 14.345], [-0.946, 7.765, 14.346], [-1.72, 4.063, 14.352], [-8.224, 9.947, 14.356], [3.785, 2.378, 16.226], [-6.431, 9.375, 16.29], [-3.664, 4.54, 16.238], [0.057, 3.458, 16.296], [-2.771, 8.285, 16.28], [2.387, 4.797, 16.222], [1.46, 1.031, 16.298], [-5.092, 6.929, 16.279], [-1.326, 5.897, 16.286], [-4.117, 10.717, 16.246], [-0.402, 1.578, 18.214], [-5.994, 11.256, 18.218], [-3.208, 6.409, 18.223], [0.519, 5.335, 18.216], [-2.27, 10.176, 18.226], [1.935, 2.927, 18.217], [-8.329, 9.907, 18.211], [-0.876, 7.753, 18.222], [-1.821, 3.992, 18.206], [-4.599, 8.832, 18.233], [3.801, 2.382, 20.173], [-6.461, 9.382, 20.174], [-3.674, 4.526, 20.18], [0.047, 3.467, 20.169], [-2.728, 8.282, 20.178], [2.384, 4.813, 20.171], [1.468, 1.033, 20.168], [-5.062, 6.93, 20.18], [-1.344, 5.865, 20.178], [-4.126, 10.727, 20.177], [-0.403, 1.577, 22.112], [-5.982, 11.264, 22.156], [-3.21, 6.393, 22.143], [0.506, 5.339, 22.139], [-2.266, 10.178, 22.118], [1.92, 2.93, 22.101], [-8.308, 9.923, 22.142], [-0.878, 7.731, 22.154], [-1.828, 4.0, 22.154], [-4.592, 8.827, 22.105]]}, "structure_relaxed_in_r2scan": {"lattice_angstrom": [[4.659, 2.69, 0.0], [-9.318, 10.759, 0.0], [-4.409, 5.002, 38.625]], "species": ["Zn", "Zn", "Zn", "Zn", "Zn", "Zn", "Zn", "Zn", "Zn", "Zn", "Zn", "Zn", "Zn", "Nb", "Nb", "Nb", "Nb", "Zn", "Zn", "Zn", "Al", "Al", "Al", "Al", "Al", "Al", "Al", "Al", "Al", "N", "N", "N", "N", "N", "N", "N", "N", "N", "Al", "Al", "Al", "Al", "Al", "Al", "Al", "Al", "Al", "N", "N", "N", "N", "N", "N", "N", "N", "N", "Al", "Al", "Al", "Al", "Al", "Al", "Al", "Al", "Al", "N", "N", "N", "N", "N", "N", "N", "N", "N", "Al", "Al", "Al", "Al", "Al", "Al", "Al", "Al", "Al", "N", "N", "N", "N", "N", "N", "N", "N", "N", "Al", "Al", "Al", "Al", "Al", "Al", "Al", "Al", "Al", "N", "N", "N", "N", "N", "N", "N", "N", "N", "Al", "Al", "Al", "Al", "Al", "Al", "Al", "Al", "Al", "N", "N", "N", "N", "N", "N", "N", "N", "N", "Al", "Al", "Al", "Al", "Al", "Al", "Al", "Al", "Al", "N", "N", "N", "N", "N", "N", "N", "N", "N", "Al", "Al", "Al", "Al", "Al", "Al", "Al", "Al", "Al", "N", "N", "N", "N", "N", "N", "N", "N", "N", "Al", "Al", "Al", "Al", "Al", "Al", "Al", "Al", "Al", "N", "N", "N", "N", "N", "N", "N", "N", "N", "Zn", "Zn", "Zn", "Zn", "Zn", "Zn", "Zn", "Zn", "Zn", "Zn", "Zn", "Zn", "Zn", "Zn", "Nb", "Nb", "Nb", "Nb", "Nb", "Zn", "Zn", "Zn", "Zn", "Zn", "Zn", "Zn", "Zn", "Zn", "Zn", "Zn", "Zn", "Zn", "Zn", "Zn", "Nb", "Nb", "Nb", "Nb", "Nb", "Zn", "Zn", "Zn", "Zn", "Zn", "Zn", "Zn", "Zn", "Zn", "Zn", "Zn", "Zn", "Zn", "Zn", "Zn", "Nb", "Nb", "Nb", "Nb", "Nb"], "cartesian_positions_angstrom": [[1.649, 3.287, -14.526], [-2.538, 10.54, -14.526], [-4.847, 9.202, -14.523], [-0.664, 1.955, -14.519], [-1.159, 8.14, -14.51], [0.259, 5.684, -14.506], [-1.966, 4.36, -14.526], [-3.418, 6.874, -14.529], [-6.277, 11.627, -14.412], [-8.594, 10.262, -14.413], [-3.787, 4.986, -12.852], [2.003, 5.366, -12.628], [-5.22, 7.116, -12.63], [3.347, 3.003, -12.476], [-6.588, 9.461, -12.476], [-0.119, 3.691, -12.483], [-3.075, 8.807, -12.483], [-4.506, 11.195, -12.513], [1.231, 1.252, -12.51], [-1.52, 6.294, -12.508], [-0.011, 5.415, -10.307], [-1.595, 2.648, -10.294], [-4.716, 8.055, -10.294], [-1.527, 8.042, -10.306], [1.545, 2.651, -10.273], [-3.144, 10.772, -10.274], [-3.102, 5.382, -10.265], [-6.187, 10.904, -10.214], [-9.181, 10.709, -10.213], [-0.016, 3.58, -9.762], [-3.118, 8.956, -9.763], [-6.241, 9.025, -9.736], [3.142, 3.532, -9.735], [1.541, 6.272, -9.65], [-4.668, 6.269, -9.649], [-1.555, 6.274, -9.631], [1.57, 0.929, -9.537], [-4.622, 11.655, -9.537], [-0.004, 3.591, -7.798], [-3.104, 8.961, -7.798], [-6.221, 8.987, -7.781], [3.119, 3.568, -7.781], [-4.665, 6.272, -7.757], [1.546, 6.273, -7.757], [-1.558, 6.273, -7.74], [1.555, 0.907, -7.678], [-4.648, 11.652, -7.678], [-1.544, 2.679, -7.212], [-4.664, 8.083, -7.213], [-3.081, 10.742, -7.178], [1.55, 2.72, -7.177], [-0.004, 5.368, -7.181], [-1.565, 8.072, -7.181], [-3.113, 5.375, -7.169], [4.653, 2.695, -7.138], [-6.21, 10.751, -7.138], [-6.21, 10.752, -5.243], [-4.659, 8.073, -5.283], [-3.093, 10.749, -5.265], [-3.109, 5.378, -5.265], [-1.558, 8.07, -5.271], [-1.55, 2.688, -5.283], [-0.002, 5.375, -5.271], [-0.006, 0.005, -5.243], [1.55, 2.706, -5.265], [1.555, 0.906, -4.689], [-6.208, 8.96, -4.683], [-4.65, 11.653, -4.689], [-4.662, 6.28, -4.697], [-3.109, 8.961, -4.689], [-3.104, 3.581, -4.697], [-1.553, 6.276, -4.693], [3.102, 3.593, -4.683], [-0.006, 3.586, -4.689], [1.553, 0.897, -2.781], [-6.212, 8.966, -2.781], [-4.659, 11.656, -2.781], [-4.659, 6.276, -2.781], [-3.106, 8.966, -2.781], [-3.106, 3.586, -2.781], [-1.553, 6.276, -2.781], [3.106, 3.586, -2.781], [0.0, 3.586, -2.781], [-6.212, 10.759, -2.193], [-4.659, 8.069, -2.193], [-3.106, 10.759, -2.193], [-3.106, 5.38, -2.193], [-1.553, 8.069, -2.193], [-1.553, 2.69, -2.193], [0.0, 5.38, -2.193], [0.0, 0.0, -2.193], [1.553, 2.69, -2.193], [-6.212, 10.759, -0.294], [-4.659, 8.069, -0.294], [-3.106, 10.759, -0.294], [-3.106, 5.38, -0.294], [-1.553, 8.069, -0.294], [-1.553, 2.69, -0.294], [0.0, 5.38, -0.294], [0.0, 0.0, -0.294], [1.553, 2.69, -0.294], [1.553, 0.897, 0.294], [-6.212, 8.966, 0.294], [-4.659, 11.656, 0.294], [-4.659, 6.276, 0.294], [-3.106, 8.966, 0.294], [-3.106, 3.586, 0.294], [-1.553, 6.276, 0.294], [3.106, 3.586, 0.294], [0.0, 3.586, 0.294], [1.553, 0.897, 2.193], [-6.212, 8.966, 2.193], [-4.659, 11.656, 2.193], [-4.659, 6.276, 2.193], [-3.106, 8.966, 2.193], [-3.106, 3.586, 2.193], [-1.553, 6.276, 2.193], [3.106, 3.586, 2.193], [0.0, 3.586, 2.193], [-6.212, 10.759, 2.781], [-4.659, 8.069, 2.781], [-3.106, 10.759, 2.781], [-3.106, 5.38, 2.781], [-1.553, 8.069, 2.781], [-1.553, 2.69, 2.781], [0.0, 5.38, 2.781], [0.0, 0.0, 2.781], [1.553, 2.69, 2.781], [-6.211, 10.759, 4.685], [-4.659, 8.071, 4.687], [-3.105, 10.759, 4.687], [-3.108, 5.383, 4.687], [-1.553, 8.071, 4.687], [-1.556, 2.692, 4.685], [-0.001, 5.383, 4.685], [-0.0, -0.0, 4.684], [1.552, 2.692, 4.684], [1.553, 0.897, 5.259], [-6.212, 8.967, 5.267], [-4.658, 11.655, 5.266], [-4.661, 6.279, 5.27], [-3.105, 8.966, 5.27], [-3.108, 3.591, 5.267], [-1.554, 6.279, 5.268], [3.106, 3.588, 5.261], [-0.002, 3.589, 5.259], [-0.003, 3.591, 7.161], [-7.766, 11.657, 7.16], [3.105, 3.59, 7.165], [-6.213, 8.97, 7.173], [-1.554, 6.28, 7.174], [-4.658, 11.654, 7.172], [-3.102, 8.964, 7.178], [-3.111, 3.594, 7.174], [-4.662, 6.284, 7.178], [1.548, 2.691, 7.734], [-1.555, 2.695, 7.742], [-9.317, 10.762, 7.742], [-3.104, 10.757, 7.753], [-0.003, 5.38, 7.75], [-6.216, 10.764, 7.748], [-3.11, 5.389, 7.757], [-4.661, 8.079, 7.76], [-1.548, 8.068, 7.764], [1.541, 2.689, 9.633], [-1.553, 2.7, 9.646], [-9.314, 10.763, 9.645], [-3.098, 10.75, 9.66], [-3.117, 5.401, 9.665], [-6.225, 10.768, 9.656], [-0.005, 5.372, 9.658], [-4.664, 8.092, 9.672], [-1.541, 8.064, 9.678], [3.106, 3.592, 10.183], [1.538, 6.284, 10.198], [-4.664, 11.649, 10.198], [-4.661, 6.305, 10.241], [-3.088, 8.961, 10.234], [1.546, 0.908, 10.222], [0.001, 3.583, 10.223], [-6.227, 8.984, 10.233], [-1.551, 6.263, 10.241], [2.835, 3.432, 12.08], [-2.899, 3.77, 12.106], [-4.396, 11.757, 12.105], [-4.898, 6.44, 12.192], [-3.131, 8.71, 12.184], [-6.23, 9.147, 12.199], [-1.424, 6.156, 12.206], [1.486, 0.944, 12.204], [0.001, 3.515, 12.206], [-0.537, 1.49, 14.232], [0.644, 5.424, 14.238], [-5.858, 11.316, 14.235], [-3.251, 6.38, 14.282], [-2.323, 10.146, 14.284], [1.761, 2.821, 14.352], [-4.652, 8.776, 14.364], [-0.945, 7.74, 14.37], [-1.662, 4.1, 14.358], [-8.152, 9.975, 14.36], [3.789, 2.374, 16.246], [-6.431, 9.381, 16.342], [-3.651, 4.547, 16.271], [0.06, 3.452, 16.348], [-2.767, 8.276, 16.314], [2.387, 4.801, 16.247], [1.461, 1.033, 16.348], [-5.096, 6.936, 16.315], [-1.315, 5.892, 16.337], [-4.11, 10.721, 16.272], [-0.392, 1.583, 18.24], [-5.998, 11.251, 18.236], [-3.202, 6.415, 18.246], [0.522, 5.333, 18.237], [-2.262, 10.178, 18.252], [1.957, 2.932, 18.256], [-8.341, 9.9, 18.242], [-0.863, 7.756, 18.249], [-1.823, 3.988, 18.243], [-4.589, 8.841, 18.27], [3.8, 2.375, 20.212], [-6.465, 9.375, 20.209], [-3.671, 4.522, 20.219], [0.05, 3.474, 20.197], [-2.72, 8.286, 20.208], [2.391, 4.818, 20.204], [1.464, 1.031, 20.202], [-5.051, 6.928, 20.209], [-1.345, 5.874, 20.216], [-4.138, 10.732, 20.215], [-0.404, 1.58, 22.148], [-5.983, 11.263, 22.185], [-3.199, 6.393, 22.192], [0.511, 5.349, 22.188], [-2.263, 10.176, 22.15], [1.919, 2.935, 22.124], [-8.312, 9.918, 22.186], [-0.872, 7.743, 22.192], [-1.814, 4.0, 22.189], [-4.587, 8.821, 22.128]]}}], "notes_on_the_results": {"notes": ["the search could add or remove atoms at the chemical potentials given, as if from a reservoir, and the interface energy includes what that gained; had the two crystals been their only source, with pure elements left over, the same cells would give 2.02 J/m², or less if those elements reacted in turn"]}, "run_times": ["structure search with the learned potential PET-MAD, 3 runs (77 to 241 atoms): 427 to 1,199 s each on 16 vCPUs (AMD EPYC).", "r²SCAN relaxation in our DFT code, 2 runs (77 to 241 atoms): 274 to 1,114 s each on 16 vCPUs (Intel Xeon).", "r²SCAN single point in our DFT code (77 atoms): 265 s on 16 vCPUs (Intel Xeon).", "r²SCAN single point in our DFT code (241 atoms): 302 s on 16 vCPUs (Intel Xeon)."]}